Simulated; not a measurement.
{"formula": "C13H11Cl2N", "space_group": "P-1", "property": "effective masses", "method": {"name": "r²SCAN+rVV10 without spin–orbit coupling or phonons, as the bare bands' conductivity masses, averaged over each edge's carriers at 300 K", "program": "The DFT code and BoltzTraP2 26.3.1"}, "notes": ["A carrier's mass is the harmonic mean over directions.", "The distance to the next band is the least at one k-point, among the states within 0.1 eV of the edge.", "A density-of-states mass gives the effective density of states at 300 K, and can lie under the conductivity mass where a band isn't parabolic.", "Values are capped at 50 mₑ. A heavier mass is only rough, and the interpolation's noise can make it far too light.", "Coordinates of k are in the reciprocal axes of the conventional cell.", "The remaining notes are on the crystal's structure and ground state.", "In a crystal of molecules, the gap in r²SCAN+rVV10 was typically 35 to 45% narrower than by G₀W₀ in our tests."], "values": {"electron_mass_mₑ": 11, "electron_masses_by_direction_mₑ": {"at 6° from b": 5.4, "at 20° from a": 17, "at 7° from the normal to the ab plane": "over 50"}, "electron_density_of_states_mass_mₑ": 8.9, "effective_density_of_conduction_states_at_300_K_per_cm3": 6.7e+20, "conduction_bottom_at": "zone-boundary point k = (0.5, 0, −0.5)", "distance_to_the_next_conduction_band_eV": 0.08, "hole_mass_mₑ": 13, "hole_masses_by_direction_mₑ": {"at 23° from b": 6.5, "at 4° from c": 20, "at 3° from the normal to the bc plane": 47}, "hole_density_of_states_mass_mₑ": 9.5, "effective_density_of_valence_states_at_300_K_per_cm3": 7.3e+20, "valence_top_at": "Γ", "distance_to_the_next_valence_band_eV": 0.07}, "structure": {"cell": {"a": 8.191, "b": 8.727, "c": 9.064, "alpha": 108.55, "beta": 96.29, "gamma": 114.95}, "sites": [["C", "2i", 0.0161, 0.1656, 0.3763], ["C", "2i", 0.0204, 0.9753, 0.7743], ["C", "2i", 0.0695, 0.7225, 0.3825], ["C", "2i", 0.0928, 0.4441, 0.6711], ["C", "2i", 0.1134, 0.8711, 0.5299], ["C", "2i", 0.1457, 0.601, 0.8305], ["C", "2i", 0.1775, 0.1445, 0.8264], ["C", "2i", 0.2127, 0.4614, 0.5675], ["C", "2i", 0.2723, 0.0479, 0.588], ["C", "2i", 0.305, 0.1836, 0.7341], ["C", "2i", 0.3574, 0.7263, 0.8971], ["C", "2i", 0.3992, 0.633, 0.6186], ["C", "2i", 0.4359, 0.7946, 0.7723], ["H", "2i", 0.0788, 0.0539, 0.1556], ["H", "2i", 0.0772, 0.6811, 0.8144], ["H", "2i", 0.0895, 0.5456, 0.9167], ["H", "2i", 0.3692, 0.0763, 0.5158], ["H", "2i", 0.3714, 0.8734, 0.7452], ["H", "2i", 0.3897, 0.8425, 1.0096], ["H", "2i", 0.4127, 0.6715, 0.5151], ["H", "2i", 0.4267, 0.3196, 0.7786], ["H", "2i", 0.4227, 0.6495, 0.9274], ["H", "2i", 0.4128, 0.111, 0.1794], ["H", "2i", 0.5082, 0.5935, 0.636], ["N", "2i", 0.1739, 0.3297, 0.4253], ["Cl", "2i", 0.2187, 0.3172, 0.0107], ["Cl", "2i", 0.2261, 0.7543, 0.2661]], "relaxed_in": "r²SCAN+rVV10", "starting_structure": "a measured one from the Crystallography Open Database"}, "ground_state": {"method": "r²SCAN+rVV10", "program": "dft", "energy_above_hull_meV_per_atom": 199, "magnetic_order": "none"}, "notes_on_the_results": {"notes": ["Electrons, whose edge lies at the zone-boundary point k = (0.5, 0, −0.5): 5.38 mₑ at 6° from b, 17.0 at 20° from a and 55 at 7° from the normal to the ab plane, with a harmonic mean of 11.4. Their density-of-states mass, with all bands and valleys, is 8.90 mₑ. At the edge's own wavevector, the next band lies 0.26 eV higher. Among the states within 0.1 eV of the edge, that vertical distance falls to about 0.08 eV."], "on_the_method": {"known_error": "We have no test on crystals of molecules or on bands as narrow as its electrons' and holes', whose masses depend strongly on the functional, and whose real carriers often hop as small polarons."}}, "run_times": {"this_property": ["r²SCAN+rVV10 single point with band energies, 4 runs (54 atoms, 3×3×3 k-mesh): from 19 s (bands at 61 k-points) to 40 s (bands at 320 k-points) on 16 vCPUs (AMD EPYC), summing to 2.2 min.", "BoltzTraP2, band interpolation and Boltzmann transport (54 atoms, 6 bands, 296 irreducible k-points): 3 s on 4 vCPUs (AMD EPYC).", "Together these used 36 vCPU-minutes."]}}